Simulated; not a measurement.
{"formula": "K3SbSe3", "space_group": "P2_13", "property": "spin–orbit splittings at the band edges", "method": {"name": "r²SCAN with spin–orbit coupling", "program": "dft", "known_error": "In our tests on 11 semiconductors with no atom heavier than tellurium, r²SCAN's split-off energies were typically 5% under the measured ones (in Carrier and Wei, arXiv:cond-mat/0403409), while its gaps are usually too narrow, and its spin splittings have had only one test against measurement (Sakano et al., arXiv:1205.3005)."}, "notes": ["The bands, and so the gap, were made self-consistent with spin–orbit coupling, with no atom moved.", "Coordinates of k are in the reciprocal axes of the conventional cell.", "The remaining notes are on the crystal's structure and ground state.", "The gap in r²SCAN+rVV10 is typically 20 to 30% too narrow, by our tests."], "values": {"r²SCAN_gap_without_the_coupling_eV": 2.66, "r²SCAN_gap_with_the_coupling_eV": 2.56, "valence_top_at": "near k = (0.38, 0, 0)", "conduction_bottom_at": "near k = (0.46, 0, 0.08)", "valence_spin_splitting_meV": 30, "valence_spin_splitting_coefficient_α_eV_Å": 0.27, "conduction_spin_splitting_meV": 6, "conduction_spin_splitting_coefficient_α_eV_Å": 0.11}, "structure": {"cell": {"a": 9.711}, "sites": [["K", "4a", 0.0751, 0.0751, 0.0751], ["K", "4a", 0.3138, 0.3138, 0.3138], ["K", "4a", 0.8203, 0.8203, 0.8203], ["Sb", "4a", 0.5313, 0.5313, 0.5313], ["Se", "12b", 0.0023, 0.2215, 0.3936]], "relaxed_in": "r²SCAN+rVV10", "starting_structure": "a measured one from the Crystallography Open Database"}, "ground_state": {"method": "r²SCAN+rVV10", "program": "dft", "energy_above_hull_meV_per_atom": 0, "magnetic_order": "none"}, "notes_on_the_results": {"notes": ["Without the coupling, neither edge is a threefold level that lies clear of the other bands, so no split-off energy is given.", "Spins at the valence edge: the band's two branches lie 30 meV apart. The edge lies 0.081 Å⁻¹ from X, where time reversal makes them meet, and 13 meV higher than the band there. Near X they part by 2αk, with a linear coefficient α of 0.27 eV Å along [1 0 0] and next to nothing across it. The spins keep mostly to one axis, along [1 0 0]. Their component along it makes up 100% of their squared length, with each direction of k weighted by its splitting squared. The points that are equivalent to it, or nearly, have other axes, and over them all the share is 33%. Rashba's pattern makes up 0% of the spins' squared length, with the same weights.", "Spins at the conduction edge: the band's two branches lie 5.7 meV apart. The edge lies 0.060 Å⁻¹ from X, where time reversal makes them meet, and 1.8 meV lower than the band there. Near X they part by 2αk, with a linear coefficient α of 0.11 eV Å along [1 0 0] and next to nothing across it. The edge's offset is partly in a direction with less splitting, and parts the levels only as 0.027 Å⁻¹ would at the largest α. The spins keep mostly to one axis, along [1 0 0]. Their component along it makes up 100% of their squared length, with each direction of k weighted by its splitting squared. The points that are equivalent to it, or nearly, have other axes, and over them all the share is 33%. Rashba's pattern makes up 0% of the spins' squared length, with the same weights."]}, "run_times": {"this_property": ["r²SCAN single point, 2 runs (28 atoms): 28 s (3×3×3 k-mesh) and 33 s (54 k-points) on 4 vCPUs (AMD EPYC).", "r²SCAN single point with band energies, 4 runs (28 atoms, 3×3×3 k-mesh): from 24 s (bands at 19 k-points) to 31 s (bands at 22 k-points) on 16 vCPUs (AMD EPYC), summing to 1.9 min.", "r²SCAN+SOC single point with band energies (28 atoms, 3×3×3 k-mesh, with a search for the band edges over many further k-points): 3.2 min on 16 vCPUs (AMD EPYC).", "Together these used 85 vCPU-minutes."]}}